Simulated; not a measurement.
{"formula": "Nd4Re2O11", "space_group": "P4_2/n", "property": "refractive index and optical absorption", "method": {"name": "r²SCAN by independent particles, moved to HSE06's gap, without excitons, local fields, phonons or spin–orbit coupling", "program": "our DFT code", "known_error": "We have no test with 4f electrons held in the core, and in our tests on 54 other crystals with direct gaps over 1.2 eV, it missed the refractive index measured below the gap by 3% on average."}, "notes": ["The onsets share the error of HSE06's gap. In our tests on six semiconductors with 4f electrons in the core, HSE06's gap was narrower than the measured one, mostly an edge of absorption, by 0.35 eV on average and by up to 0.6.", "Coordinates of k are in the reciprocal axes of the conventional cell.", "The remaining notes are on the crystal's structure and ground state.", "Nd is calculated as trivalent, with its 4f electrons held in the core, so their moment and levels are left out. Its PAW file is pslibrary's, regenerated with an added f projector that was set by agreement with VASP.", "The ground state's values with spin–orbit coupling are our DFT code's without it, plus the changes that VASP finds in r²SCAN, since our DFT code can't add it with our PAW files that hold 4f electrons in the core."], "caution": "Some of these results are doubtful; see the notes after them.", "structure": {"origin_choice": 2, "cell": {"a": 12.723, "c": 5.618}, "sites": [["Nd", "8g", 0.1115, 0.694, 0.0696], ["Nd", "8g", 0.1175, 0.1847, 0.4985], ["Re", "8g", 0.0232, 0.5855, 0.5694], ["O", "2a", 0.25, 0.25, 0.25], ["O", "2b", 0.25, 0.25, 0.75], ["O", "8g", 0.0015, 0.0913, 0.1943], ["O", "8g", 0.0303, 0.3098, 0.2079], ["O", "8g", 0.0438, 0.8714, 0.2843], ["O", "8g", 0.0443, 0.3429, 0.691], ["O", "8g", 0.1472, 0.6966, 0.4897]], "relaxed_in": "r²SCAN", "starting_structure": "a measured one from the Crystallography Open Database"}, "values": {"refractive_index_at_long_wavelengths": 2.39, "electronic_permittivity": 5.71, "refractive_index_at_589_nm": 2.5, "refractive_index_at_589_nm_by_polarisation": {"across c": 2.57, "along c": 2.36}, "birefringence_at_long_wavelengths": 0.071, "birefringence_at_589_nm": 0.213, "abbe_number": null, "onset_of_direct_absorption_at_1_per_μm_eV": 1.68, "onset_above_band_gap_eV": 0.04, "onset_of_direct_absorption_at_10_per_μm_eV": 2.63, "direct_absorption_at_589_nm_per_μm": 4.8, "efficiency_of_an_ideal_solar_cell_0.5_μm_thick_by_direct_absorption_percent": 23.8}, "ground_state": {"method": "r²SCAN", "program": "our DFT code", "energy_above_hull_meV_per_atom": 0, "magnetic_order_without_4f_moments": "none"}, "notes_on_the_results": {"notes": ["Every transition is moved up by 0.87 eV, which makes the least direct gap 1.66 eV, as in HSE06. The band gap in HSE06 is 1.64 eV, and without phonons nothing is absorbed between the two.", "The transition across r²SCAN's least direct gap, at a point near k = (0, 0, 0.3), is weak: its Kane energy 2|p|²/m is 0.01 eV, as a mean over polarisations (0.00 across c and 0.03 along c). No transition at that point up to 3.0 eV higher has a mean Kane energy of 1 eV.", "The polarisations' onsets lie close together: their spread, from where one reaches 1 per μm to where all do, is 0.04 eV.", "Up to 9 eV, the mean ε₂, smoothed by 0.1 eV, has peaks of 1.3 at 1.9 eV, 6.1 at 2.8 eV and 9.0 at 5.2 eV.", "Light of 589 nm lies above the direct gap, so the index there is the real part of a complex one, which we haven't tested and which can change fast with the wavelength. The mean index rises by 0.5003 from 656 to 486 nm, for an Abbe number of 3.0, which doesn't count, since the crystal absorbs at or near those wavelengths.", "Sunlight (AM1.5G) offers 24.5 mA/cm² above the band gap of 1.64 eV, of which a film 500 nm thick on a mirror, with no reflection at its front, absorbs 19.4. With only the radiative loss of a perfect absorber with that gap, a film's efficiency would be 23.8%. That is as uncertain as the absorption near the edge.", "The shift exceeds the gap that it corrects, so the strength of the absorption near the edge is uncertain. If p, d or f levels of Re form a band edge, spin–orbit coupling mixes them, which can brighten a weak or forbidden transition, though not one that parity forbids. The 4f electrons of Nd are held in the core, so every transition from or to them is missing, and the real crystal can absorb light below these onsets.", "The remaining notes are on the crystal's structure and ground state.", "At its size, the gap in r²SCAN is typically 20 to 40% too narrow, by our tests, and can be under half the real one."]}, "run_times": {"this_property": ["Our DFT code, HSE06 single point with band energies (68 atoms, 12 k-points, bands at 6 k-points): 20 min on 32 vCPUs (Intel Xeon).", "Our DFT code, r²SCAN single point with independent-particle optics (68 atoms, 63 k-points, 596 bands, k·p interpolation between the k-points): 4.3 min on 16 vCPUs (Intel Xeon).", "Our DFT code, r²SCAN single point with independent-particle optics (68 atoms, 63 k-points, 1 k-point for the optics, 206 empty bands): 40 s on 16 vCPUs (AMD EPYC).", "Together these used 12 vCPU-hours."]}}